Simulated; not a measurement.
{"formula": "Gd2PdPt3Sn2", "space_group": "P3m1", "property": "band gap", "method": {"name": "HSE06, without phonons or spin–orbit coupling", "program": "dft", "known_error": "In our tests HSE06 closed several narrow gaps, of up to 0.3 eV, and an optical one of 0.75 eV. A zero can also be false where the real crystal has a lower symmetry."}, "notes": ["The remaining notes are on the crystal's structure and ground state.", "r²SCAN can choose the wrong magnetic order in a metal."], "caution": "The crystal's structure or ground state is in some doubt; see the notes after the results.", "structure": {"cell": {"a": 4.554, "c": 9.127}, "sites": [["Gd", "1a", 0, 0, 0], ["Gd", "1b", "1/3", "2/3", 0.497], ["Pd", "1a", 0, 0, 0.6641], ["Pt", "1a", 0, 0, 0.3386], ["Pt", "1b", "1/3", "2/3", 0.1614], ["Pt", "1b", "1/3", "2/3", 0.8323], ["Sn", "1c", "2/3", "1/3", 0.2501], ["Sn", "1c", "2/3", "1/3", 0.7533]], "relaxed_in": "r²SCAN", "starting_structure": "a calculated one from the Open Quantum Materials Database"}, "values": {"band_gap_eV": 0.0}, "ground_state": {"method": "r²SCAN", "program": "dft", "energy_above_hull_meV_per_atom": 0, "band_gap_eV": 0.0, "band_gap_with_spin_orbit_eV": 0.0, "magnetic_order": "ferromagnetic", "kind_of_order_is_decided_in_this_method": false}, "notes_on_the_results": {"notes": ["Neither spin has a gap at the Fermi level in HSE06.", "The remaining notes are on the crystal's structure and ground state.", "The magnetic order is undecided, since the lowest states are too close to rank with confidence."]}, "run_times": {"this_property": ["HSE06 single point with band energies, 2 runs (8 atoms, 108 k-points, bands at 7 k-points, spin-polarised): 67 to 69 s each on 16 vCPUs (AMD EPYC).", "PBEsol+U single point, 2 runs (8 atoms, 36 k-points, spin-polarised): 4 s each on 4 vCPUs (AMD EPYC).", "PBEsol+U search for the lowest filling of the orbitals (8 atoms, 36 k-points, spin-polarised, light settings): 5 s on 4 vCPUs (AMD EPYC).", "Together these used 37 vCPU-minutes."]}}